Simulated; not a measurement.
{"material": "amorphous La₂O₃", "defect": "H in place of O", "method": "These results are calculated by density functional theory, in the hybrid HSE06 unless a key names another functional. The film is modelled by 6 periodic cells, with no surface, which were chosen from 9 for a low energy and a wide gap. First the learned potential PET-MAD-S 1.6 quenched them from the melt at about 400 K/ps, with springs to keep hot anions from pairing. r²SCAN then aged each by keeping whichever of over 100 local disturbances lowered it, and r²SCAN+rVV10 relaxed it to zero stress. Plain r²SCAN then relaxed its atoms once more. Each site is a random O atom of a cell. The film only relaxes about the defect, and isn't melted or annealed with it, so an impurity that was there during growth may be bonded otherwise. Our plane-wave PAW DFT code relaxed each charge at fixed volume and spin, first in r²SCAN (500 eV) from distorted starts and from the neighbouring charges' structures, and then in HSE06 (450 eV) from the best of those, at Γ. Spin–orbit coupling and zero-point motion are left out. Charged cells have Kumagai and Oba's correction, and vertical levels that of Gake et al., both in our own code, with the film's dielectric constants from perturbation theory in r²SCAN, at Γ in one to three of its cells.", "known_error": "In our tests, mostly on vacancies, H and main-group guests in oxides and nitrides, a site's thermodynamic level in HSE06 moved by 0.05 eV in VASP at the same structures (root mean square), by 0.2 in a cell four times as large, and by 0.2 with 60% more starts, which moved a mean of six sites by 0.1. Most hardly moved, and a few by 1 eV or more. Those starts moved HSE06's vertical levels by 0.4 eV, and formation energies in both HSE06 and r²SCAN by 0.2, apart from two sites in Si₃N₄. Where we compared them, HSE06's gaps of such cells lay from about 1.5 eV under measured ones (SiO₂ and AlN) to about 1 over (Nb₂O₅), so whether a level near an edge is in a real film's gap isn't settled.", "check_against_measurements": "In HSE06, eleven vertical levels in amorphous oxides were 0.9 eV from measured absorption, photoemission and detrapping energies (root mean square), which misses our bar of 0.6, though an absorption also has the attraction that these leave out. The error in a change was 1.2 eV, against 2.1 for predicting none. HSE06's thermodynamic levels in two silicate glasses failed against redox potentials in melts: under 80% of pairs were in order, and changes were worse than predicting none. A melt compensates each charge and these cells don't, and the errors follow the defect's charge, by about 1 eV for each unit.", "definitions": "A level is the Fermi level at which two relaxed charges are equal in energy, whatever barrier lies between them. A vertical level keeps the atoms of its first charge, and has no attraction between electron and hole. Each method's edges are its own highest filled and lowest empty levels of the same cell with nothing added. They can be tail states, and they and the film's own traps can lie on the miscoordinated atoms that a fast quench leaves. U is the level at which a charge gains an electron less that at which it loses one. It is given only at sites where every carrier is on or beside the defect, so its mean needn't be the difference of the mean levels. A carrier counts as spread if under about half of it lies in a sphere of 15 atoms' volume. So small a cell can't hold a shallow, hydrogen-like state. A state with no unpaired electron is spin-restricted. Each method has its own state of each charge, which is the lowest that it found, except that one with a spread carrier has to be 0.7 eV lower to count, and one with a carrier trapped elsewhere 0.5 eV. Charges that weren't tried can be lower, as the film itself can trap further carriers. A bond is any contact within 0.45 Å of the covalent radii's sum that no third atom bridges at over 80°. Formation energies have the Fermi level at the method's own valence edge, and exchange atoms with H₂ molecules and O₂ molecules. They leave out what the glass itself gained, where undoing the defect shows a gain. An atom's spin or share is that in its Voronoi cell.", "charges_tried": ["+1", "0", "−1"], "site": "1 of 6", "caution": "Some of these results are doubtful; see the notes after them.", "place_angstrom": [9.47, 1.61, 9.86], "bonds_of_the_O_that_was_there_in_r2scan": "La at 2.30, La at 2.35, La at 2.39 Å", "the_host_cells_atoms_by_number_of_bonds_in_r2scan": {"La": {"5": 2, "6": 22, "7": 17, "8": 1}, "O": {"3": 2, "4": 44, "5": 15, "6": 2}}, "structure_before_relaxing_made_from_the_r2scan_host": {"lattice_angstrom": [[12.027, 0.23, 0.23], [0.225, 12.414, -0.317], [0.245, -0.328, 12.133]], "positions_angstrom": {"La1": [8.21, 11.82, 6.51], "La2": [6.06, 0.1, 10.28], "La3": [2.31, 11.12, 9.7], "La4": [4.23, 10.18, 3.52], "La5": [5.82, 3.58, 11.82], "La6": [10.24, 11.91, 10.28], "La7": [8.06, 4.83, 2.61], "La8": [2.68, 5.59, 10.48], "La9": [1.64, 2.22, 10.28], "La10": [10.46, 7.85, 5.32], "La11": [8.44, 8.94, 8.68], "La12": [3.69, 0.41, 1.14], "La13": [8.68, 6.9, 11.78], "La14": [6.08, 7.59, 5.55], "La15": [1.89, 1.33, 4.78], "La16": [4.69, 2.47, 7.89], "La17": [1.86, 6.72, 3.96], "La18": [10.92, 2.04, 8.06], "La19": [7.89, 3.05, 5.91], "La20": [10.48, 9.98, 0.78], "La21": [12.02, 8.44, 9.94], "La22": [5.65, 0.74, 4.33], "La23": [10.21, 0.74, 4.25], "La24": [6.44, 10.21, 0.36], "La25": [6.69, 5.4, 8.74], "La26": [4.8, 11.11, 6.89], "La27": [12.77, 10.44, 3.64], "La28": [10.15, 3.08, 11.61], "La29": [5.02, 7.0, 1.94], "La30": [11.16, 4.2, 4.68], "La31": [8.05, 9.98, 3.64], "La32": [2.45, 8.18, 7.1], "La33": [12.13, 0.87, 1.32], "La34": [2.09, 3.74, 1.67], "La35": [11.43, 6.48, 1.63], "La36": [10.75, 5.68, 8.29], "La37": [7.64, 1.15, 1.41], "La38": [1.79, 4.49, 6.97], "La39": [4.96, 8.41, 9.93], "La40": [-0.36, 10.62, 6.63], "La41": [4.68, 4.27, 4.52], "La42": [2.13, 8.89, 0.52], "O43": [6.67, 15.31, 3.55], "O44": [10.18, 0.83, 12.66], "O45": [6.18, 3.08, 9.66], "O46": [8.02, 11.68, 11.45], "O47": [12.71, 5.19, 3.24], "O48": [3.74, 9.72, 8.36], "O49": [10.08, 10.51, 5.04], "O50": [8.19, 8.41, 5.53], "O51": [3.61, -0.27, 5.23], "O52": [4.93, 5.98, 10.16], "O53": [11.24, 11.61, 2.31], "O54": [4.13, 9.05, 5.65], "O55": [0.99, 9.72, 8.24], "O56": [7.79, 3.27, 0.75], "O57": [0.81, 8.76, 5.38], "O58": [8.37, 9.17, 1.33], "O59": [9.26, 3.05, 3.93], "O60": [9.66, 4.15, 6.99], "O61": [2.84, 3.67, 8.86], "O62": [6.36, 1.2, 6.61], "O63": [0.34, 0.31, 9.21], "O64": [3.15, 6.08, 5.79], "O65": [12.26, -0.14, 5.5], "O66": [0.18, 1.83, 3.12], "O67": [6.65, 5.93, 0.74], "O68": [6.82, 10.91, 8.23], "O69": [5.76, 1.3, 12.34], "O70": [12.46, 2.97, 6.36], "O71": [11.65, 3.73, 9.54], "O72": [9.92, 6.11, 3.69], "O73": [10.47, 8.05, 7.76], "O74": [12.19, 3.25, 0.33], "O75": [6.25, 5.93, 3.83], "O76": [5.4, -0.7, 2.39], "O77": [9.75, 11.13, 8.1], "O78": [3.37, 2.08, 2.91], "O79": [2.57, 8.07, 10.4], "O80": [2.37, 11.26, 1.96], "O81": [3.37, 2.91, 5.96], "O82": [1.17, 6.3, 8.57], "O83": [11.95, 6.03, 6.03], "O84": [6.0, 8.74, 3.21], "O85": [3.52, 5.35, 2.78], "O86": [7.18, 8.46, 10.69], "O87": [1.92, 6.2, 12.65], "O88": [3.96, 0.41, 8.9], "O89": [8.23, 12.45, 3.33], "O90": [9.57, 5.42, 0.74], "O91": [2.79, 8.46, 2.81], "O92": [2.41, 12.83, 11.41], "O93": [6.44, 10.93, 5.06], "O94": [6.06, 4.38, 6.74], "O95": [6.32, 7.57, 7.95], "O96": [8.83, 6.16, 9.56], "O97": [11.71, 8.67, 2.54], "O98": [3.4, 3.55, 11.76], "O99": [4.47, 8.76, 0.38], "O100": [9.95, 9.49, 10.46], "O101": [0.57, 10.22, 11.31], "O102": [11.13, 7.52, 11.95], "O103": [4.73, -1.43, 11.38], "O104": [9.4, 1.2, 6.42], "H105": [9.47, 1.61, 9.86]}}, "gap_in_hse06_ev": 4.92, "gap_in_r2scan_ev": 3.86, "levels": [{"charges": "+1/0", "above_valence_edge_in_hse06_ev": 4.52, "below_conduction_edge_in_hse06_ev": 0.4, "above_valence_edge_in_r2scan_ev": 3.79, "notes_on_hse06": ["Here the spin changes on the atoms beside the H, and hardly on the H itself."]}, {"charges": "0/−1", "above_valence_edge_in_hse06_ev": 3.93, "below_conduction_edge_in_hse06_ev": 1.0, "above_valence_edge_in_r2scan_ev": 3.22, "notes_on_hse06": ["Here a carrier lies mainly on the film's atoms beyond the defect's first neighbours at charge −1, in a trap that the film has anyway or that the defect made."]}, {"charges": "+1/−1", "above_valence_edge_in_hse06_ev": 4.23, "below_conduction_edge_in_hse06_ev": 0.7, "above_valence_edge_in_r2scan_ev": 3.5, "notes_on_hse06": ["Here a carrier lies mainly on the film's atoms beyond the defect's first neighbours at charge −1, in a trap that the film has anyway or that the defect made."]}], "states_in_hse06": [{"charge": "+1", "unpaired_electrons": 0, "lowest_of_the_charges_tried_at_fermi_levels": "below 4.23 eV", "correction_included_in_hse06_ev": 0.03, "bonds_of_the_added_H": "La at 2.50, La at 2.57, La at 2.60 Å", "unpaired_electrons_tried_in_either_method": [0], "starts": {"HSE06": 1, "r²SCAN": 12}, "largest_force_ev_per_angstrom": 0.009, "relaxed_positions_of_atoms_that_moved_over_0.15_angstrom": {"La6": [10.34, 11.77, 10.27], "La18": [11.02, 2.03, 7.93], "O71": [11.53, 3.6, 9.59], "O73": [10.38, 7.94, 7.82], "O78": [3.26, 2.03, 2.8], "O96": [8.79, 5.95, 9.68], "O97": [11.87, 8.72, 2.37], "O101": [0.4, 10.37, 11.2], "H105": [9.3, 1.58, 9.79]}}, {"charge": "0", "unpaired_electrons": 1, "carriers": "on or beside the defect", "bonds_of_the_added_H": "La at 2.42, La at 2.42, La at 2.43 Å", "atoms_with_most_spin": [{"atom": "La6", "spin": 0.24, "from_the_added_atom_angstrom": 2.4, "bonds": "O at 2.33, O at 2.37, O at 2.38, H at 2.43, O at 2.47, O at 3.08 Å"}, {"atom": "La2", "spin": 0.16, "from_the_added_atom_angstrom": 4.0, "bonds": "O at 2.30, O at 2.42, O at 2.45, O at 2.47, O at 2.50, O at 3.05 Å"}, {"atom": "H105", "spin": 0.13}, {"atom": "La1", "spin": 0.13, "from_the_added_atom_angstrom": 4.0, "bonds": "O at 2.30, O at 2.34, O at 2.38, O at 2.39, O at 2.44, O at 3.17 Å"}], "other_minima": [{"uncorrected_energy_over_this_in_hse06_ev": -0.24, "unpaired_electrons": 1, "carriers": "some trapped elsewhere in the film"}], "unpaired_electrons_tried_in_either_method": [1], "starts": {"HSE06": 3, "r²SCAN": 14}, "largest_force_ev_per_angstrom": 0.039, "relaxed_positions_of_atoms_that_moved_over_0.15_angstrom": {"La1": [8.13, 11.89, 6.63], "La6": [9.92, 11.98, 10.14], "La18": [11.07, 2.02, 7.89], "La28": [10.16, 3.24, 11.63], "La33": [12.03, 1.01, 1.28], "La36": [10.71, 5.56, 8.39], "O44": [10.13, 0.96, 12.45], "O49": [10.28, 10.36, 4.87], "O50": [8.2, 8.55, 5.66], "O53": [11.19, 11.71, 2.2], "O73": [10.33, 7.86, 7.9], "O77": [9.78, 11.02, 7.98], "O78": [3.22, 2.08, 2.79], "O79": [2.67, 7.94, 10.34], "O96": [8.84, 5.64, 9.85], "O97": [11.92, 8.8, 2.19], "O100": [10.05, 9.67, 10.42], "O101": [0.8, 9.93, 11.32], "O102": [10.95, 7.47, 11.85], "H105": [9.5, 1.88, 9.73]}}, {"charge": "−1", "unpaired_electrons": 0, "carriers": "some trapped elsewhere in the film", "lowest_of_the_charges_tried_at_fermi_levels": "above 4.23 eV", "correction_included_in_hse06_ev": 0.12, "bonds_of_the_added_H": "La at 2.44, La at 2.48, La at 2.52 Å", "trapped_pairs": [{"what": "a pair of electrons", "mainly_on": [{"atom": "La36", "share": 0.19, "from_the_added_atom_angstrom": 3.9, "bonds": "O at 2.33, O at 2.35, O at 2.37, O at 2.49, O at 2.81 Å"}, {"atom": "La35", "share": 0.13, "from_the_added_atom_angstrom": 5.7, "bonds": "O at 2.31, O at 2.36, O at 2.38, O at 2.42, O at 2.43 Å"}]}], "other_minima": [{"uncorrected_energy_over_this_in_hse06_ev": 0.57, "unpaired_electrons": 2}, {"uncorrected_energy_over_this_in_hse06_ev": 0.74, "unpaired_electrons": 0, "carriers": "on or beside the defect"}, {"uncorrected_energy_over_this_in_hse06_ev": 0.85, "unpaired_electrons": 2}], "unpaired_electrons_tried_in_either_method": [0, 2], "starts": {"HSE06": 5, "r²SCAN": 22}, "largest_force_ev_per_angstrom": 0.028, "relaxed_positions_of_atoms_that_moved_over_0.15_angstrom": {"La1": [8.35, 12.19, 6.56], "La2": [6.13, -0.18, 10.45], "La3": [2.56, 11.28, 9.61], "La4": [4.04, 10.15, 3.59], "La6": [11.0, 12.16, 10.03], "La7": [7.75, 4.75, 2.68], "La9": [1.57, 2.39, 10.26], "La10": [10.18, 7.23, 5.43], "La11": [8.41, 8.82, 8.8], "La13": [8.38, 6.79, 11.99], "La14": [5.98, 7.36, 5.62], "La15": [1.9, 1.17, 4.77], "La17": [1.56, 6.62, 4.02], "La18": [10.9, 2.21, 7.84], "La19": [7.89, 3.47, 5.97], "La20": [9.93, 10.55, 0.41], "La21": [12.19, 8.6, 10.05], "La23": [10.16, 0.64, 4.05], "La24": [6.27, 10.08, 0.69], "La26": [5.06, 10.99, 6.88], "La27": [12.52, 10.13, 3.51], "La28": [10.26, 3.21, 12.46], "La29": [4.68, 6.95, 1.96], "La30": [11.15, 3.9, 4.31], "La33": [12.28, 0.66, 1.25], "La35": [11.5, 6.87, 1.37], "La36": [10.64, 5.7, 8.78], "La38": [1.64, 4.42, 7.0], "La40": [-0.36, 10.44, 6.48], "La41": [4.49, 4.2, 4.54], "La42": [2.11, 9.12, 0.42], "O44": [10.23, 0.56, 12.55], "O46": [7.92, 11.45, 11.81], "O47": [12.38, 5.2, 2.9], "O48": [3.89, 9.72, 8.36], "O49": [9.79, 10.87, 5.17], "O50": [8.06, 8.18, 5.26], "O51": [3.76, -0.31, 5.32], "O53": [11.13, 11.43, 2.22], "O54": [4.31, 9.01, 5.66], "O56": [7.68, 3.38, 0.57], "O57": [0.98, 8.77, 5.44], "O59": [9.5, 2.8, 2.75], "O60": [9.28, 4.1, 7.77], "O62": [6.45, 1.46, 6.55], "O63": [0.64, 0.54, 9.16], "O65": [12.28, -0.43, 5.31], "O66": [0.34, 1.73, 3.05], "O67": [6.39, 5.89, 0.8], "O68": [7.17, 10.97, 8.25], "O70": [12.36, 2.83, 6.11], "O71": [12.11, 3.84, 8.92], "O72": [9.11, 5.15, 4.7], "O73": [10.33, 7.94, 7.73], "O74": [12.24, 3.08, 0.42], "O75": [5.91, 5.93, 3.76], "O76": [5.15, -0.71, 2.54], "O77": [10.28, 12.26, 7.86], "O79": [2.58, 8.22, 10.34], "O80": [2.22, 11.27, 1.87], "O82": [1.24, 6.48, 8.5], "O83": [11.99, 5.73, 5.73], "O84": [5.83, 8.86, 2.97], "O85": [3.24, 5.28, 2.9], "O86": [7.2, 8.6, 10.84], "O87": [1.98, 6.35, 12.58], "O88": [4.24, 0.29, 8.88], "O89": [8.2, 12.4, 3.06], "O90": [9.44, 5.7, 1.32], "O91": [2.5, 8.49, 2.79], "O92": [2.57, 12.96, 11.38], "O93": [6.7, 11.11, 5.15], "O94": [5.99, 4.73, 6.63], "O96": [8.61, 6.43, 9.7], "O97": [11.35, 8.03, 3.51], "O100": [10.18, 9.84, 10.17], "O101": [0.67, 10.77, 11.05], "O102": [11.93, 8.63, 12.54], "O103": [4.64, -1.51, 11.47], "O104": [9.42, 1.7, 5.98], "H105": [10.14, 2.1, 10.24]}}], "notes_on_the_results": {"caution": ["This cell began to crystallise in the search, at one charge or more, by the strength of its Bragg reflections. So its levels and bonds needn't be an amorphous film's, and its searched states are given no formation energy."]}}